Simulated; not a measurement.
{"formula": "MnF2", "space_group": "P4_2/mnm", "property": "effective masses", "method": {"name": "r²SCAN+U without spin–orbit coupling or phonons, as the bare bands' conductivity masses, averaged over each edge's carriers at 300 K", "program": "The DFT code and BoltzTraP2 26.3.1"}, "notes": ["A carrier's mass is the harmonic mean over directions.", "The distance to the next band is the least at one k-point, among the states within 0.1 eV of the edge.", "The moments are held in their order, which a real crystal may have lost at 300 K. Another order, even of nearly the same energy, can halve or double a heavy mass.", "These masses can depend strongly on the U, and with the same U two codes differed by a quarter in one of our tests. Real carriers in such a crystal may hop as small polarons, which are left out.", "The remaining notes are on the crystal's structure and ground state.", "In our tests on five chlorides and bromides, the gap in r²SCAN with a U was up to 1.5 eV too narrow. We have tested no fluoride, whose gap may be several eV too narrow.", "r²SCAN+U can choose the wrong magnetic order, or give one to a crystal that really has none."], "caution": "Some of these results are doubtful; see the notes after them.", "values": {"electron_mass_mₑ": 0.53, "electron_masses_by_direction_mₑ": {"in the ab plane": 0.54, "along c": 0.51}, "electron_density_of_states_mass_mₑ": 0.53, "effective_density_of_conduction_states_at_300_K_per_cm3": 9.6e+18, "conduction_bottom_at": "Γ", "distance_to_the_next_conduction_band_of_its_spin_eV": 1.59, "hole_mass_mₑ": 4.2, "hole_masses_by_direction_mₑ": {"in the ab plane": 20, "along c": 1.6}, "hole_density_of_states_mass_mₑ": 15, "effective_density_of_valence_states_at_300_K_per_cm3": 1.5e+21, "valence_top_at": "X", "distance_to_the_next_valence_band_of_its_spin_eV": 0.03}, "structure": {"cell": {"a": 4.887, "c": 3.319}, "sites": [["Mn", "2a", 0, 0, 0], ["F", "4f", 0.3051, 0.3051, 0]], "relaxed_in": "r²SCAN+U (U = 1.7 eV on Mn)", "starting_structure": "a measured one from the Crystallography Open Database"}, "ground_state": {"method": "r²SCAN+U", "program": "dft", "energy_above_hull_meV_per_atom": 0, "magnetic_order": "antiferromagnetic"}, "notes_on_the_results": {"on_the_method": {"known_error": "We have no test on magnets or on bands as narrow as its holes', whose masses depend strongly on the functional and the U, and whose real carriers often hop as small polarons."}}, "run_times": {"this_property": ["r²SCAN+U single point with band energies, 2 runs (6 atoms, 448 k-points, spin-polarised): 14 s (bands at 1 k-point) and 16 s (bands at 125 k-points) on 4 vCPUs (AMD EPYC).", "r²SCAN+U single point with band energies, 4 runs (6 atoms, 448 k-points, spin-polarised): from 9 s (bands at 320 k-points) to 14 s (bands at 292 k-points) on 16 vCPUs, summing to 42 s.", "BoltzTraP2, band interpolation and Boltzmann transport (6 atoms, 6 bands, 637 irreducible k-points): 10 s on 4 vCPUs (AMD EPYC).", "Together these used 14 vCPU-minutes."]}}